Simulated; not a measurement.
{"formula": "CsRb3In2Br6", "space_group": "C2/m", "property": "electric field gradients and quadrupole couplings", "method": {"name": "r²SCAN+rVV10", "program": "dft", "known_error": "In our tests on 74 crystals, 83 quadrupole couplings of various elements lay typically 10% from the measured ones, and within 25% four times in five, though small ones can be far off."}, "notes": ["The gradients are for atoms at rest. Vzz is the tensor's principal value of largest size. A coupling is the size of eQVzz/h, for the isotope's tabulated quadrupole moment Q (Stone, IAEA, INDC(NDS)-0833, 2021). A site's number counts its element's sites in the structure's order.", "Spin–orbit coupling is left out, which can move the gradients at and beside In. In our tests it moved some heavy elements' by next to nothing, and Bi's in Bi₂Se₃ by over half.", "The remaining notes are on the crystal's structure and ground state.", "The gap of a halide in r²SCAN+rVV10 is typically 25 to 35% too narrow, by our tests."], "structure": {"cell": {"a": 21.069, "b": 4.822, "c": 9.67, "beta": 103.91}, "sites": [["Cs", "2a", 0, 0, 0], ["Rb", "2c", 0, 0, 0.5], ["Rb", "4i", 0.3347, 0, 0.1702], ["In", "4i", 0.3302, 0, 0.6647], ["Br", "4i", 0.1719, 0, 0.091], ["Br", "4i", 0.1705, 0, 0.577], ["Br", "4i", 0.4977, 0, 0.7358]], "relaxed_in": "r²SCAN+rVV10", "starting_structure": "a calculated one from the Alexandria database"}, "values": {"sites": {"Cs": {"Vzz_1e21_V_per_m2": -2.0, "asymmetry": 0.25, "isotope": "133Cs", "quadrupole_coupling_size_MHz": 0.166, "highest_NQR_line_MHz": 0.035}, "Rb1": {"Vzz_1e21_V_per_m2": 2.62, "asymmetry": 0.4, "isotope": "87Rb", "quadrupole_coupling_size_MHz": 8.45, "highest_NQR_line_MHz": 4.33}, "Rb2": {"Vzz_1e21_V_per_m2": -1.22, "asymmetry": 0.69, "isotope": "87Rb", "quadrupole_coupling_size_MHz": 3.93, "highest_NQR_line_MHz": 2.11}, "In": {"Vzz_1e21_V_per_m2": -0.6, "asymmetry": 0.52, "isotope": "115In", "quadrupole_coupling_size_MHz": 11.2, "highest_NQR_line_MHz": 1.82}, "Br1": {"Vzz_1e21_V_per_m2": -4.57, "asymmetry": 0.08, "Vzz_axis": "along its bonds to Cs and Rb", "isotope": "79Br", "quadrupole_coupling_size_MHz": 34.1, "highest_NQR_line_MHz": 17.1}, "Br2": {"Vzz_1e21_V_per_m2": 1.24, "asymmetry": 0.27, "Vzz_axis": "at 32° to its shortest bond (to In)", "isotope": "79Br", "quadrupole_coupling_size_MHz": 9.24, "highest_NQR_line_MHz": 4.68}, "Br3": {"Vzz_1e21_V_per_m2": 4.27, "asymmetry": 0.06, "Vzz_axis": "along its bonds to In and Rb", "isotope": "79Br", "quadrupole_coupling_size_MHz": 31.9, "highest_NQR_line_MHz": 16.0}}}, "ground_state": {"method": "r²SCAN+rVV10", "program": "dft", "energy_above_hull_meV_per_atom": 56, "magnetic_order": "none"}, "notes_on_the_results": {"notes": ["By Löwdin's projections, Br1's p orbital along the axis of Vzz holds 1.88 electrons, and the two across it 1.85 each on average; Br2's p orbital along the axis of Vzz holds 1.85 electrons, and the two across it 1.85 each on average; Br3's p orbital along the axis of Vzz holds 1.85 electrons, and the two across it 1.87 each on average. These counts move charge from anions to cations, so they compare only between sites with like neighbours, and to about 0.03 electron. In our tests an imbalance of under 0.2 electron followed the gradient poorly."]}, "run_times": {"this_property": ["r²SCAN+rVV10 single point with electric field gradients (12 atoms, 96 k-points): 17 s on 16 vCPUs (Intel Xeon).", "r²SCAN+rVV10 single point (12 atoms, 96 k-points): 16 s on 16 vCPUs (Intel Xeon).", "Together these used 8.8 vCPU-minutes."]}}